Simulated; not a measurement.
{"fragment": "CH2CH", "formula": "C2H3", "face": "Mo(110)", "about": "Part of a network of reactions for the thermal atomic layer deposition of Mo on itself. The slab was cut from the crystal at rev-vdW-DF2's lattice (a = 3.149 Å), and is 6.7 Å thick, with its lowest 50% of atoms held. In rev-vdW-DF2's tests of this slab with Cl, CO and an adatom, a finer k-mesh than the energies' moved an energy of adsorption by up to 0.03 eV (1.5%), a wider cell (where the site was the same) by 0.02 eV (0.8%), and more held layers by 0.02 eV (0.9%), where the percentages are of those energies' mean size. ", "method": "Plane-wave PAW DFT. rev-vdW-DF2 made the structures and vibrations, from starts that learned potentials proposed, and r²SCAN+rVV10, optB88-vdW and RPBE are single points on those structures. optB88-vdW is close kin to rev-vdW-DF2, so their agreement shows little, and RPBE has no dispersion, so it binds large fragments too weakly. A star marks what is adsorbed. Each fragment is alone in its cell on a clean face, where a film that grows is crowded and rough. Energies are electronic, with no zero-point energy unless they say so. The slab is Mo64, with its lowest 32 atoms held, in a cell of 1.12 nm² by 22.5 Å, with a dipole correction. Its k-mesh is 2×2 shifted for structures and 3×3 for energies, which are extrapolated from a Gaussian smearing of 0.2 eV. Each energy had a search for lower electronic states. rev-vdW-DF2's also tested for a magnet, and the other methods have spin only where it found one. Free molecules and solids were relaxed in rev-vdW-DF2 too, in cells and meshes of their own, and each method has one cutoff for them and the slab. Atoms count as bonded within 1.22 times the sum of their covalent radii plus 0.1 Å, and hollows of different stacking aren't told apart. Wavenumbers are with the slab held still, so by the reduced mass the stretch of a bond to one of its atoms is too low, by up to about half where that atom is much the lighter.", "search": "The learned potential PET-MAD relaxed 40 starts, which were made by docking it at random sites. It then tried 16 changes to the lowest. Another learned potential relaxed 96 more starts. DFT relaxed 4 of the proposed structures.", "known_errors": ["Against 9 binding energies of H, O and small molecules on Ru, Rh and Ir, derived from measurements, the mean absolute error was 0.33 eV (29% of the mean size) in rev-vdW-DF2, 0.49 (43%) in r²SCAN+rVV10, 0.33 (29%) in optB88-vdW and 0.29 (25%) in RPBE. In rev-vdW-DF2, all of them were too strong. RPBE's error is mostly that of NH₃ and two alkanes, which it binds too weakly or not at all. In rev-vdW-DF2, 7 differences between them of over 0.2 eV (0.61 on average) were 25% off, and 100% had the right sign. So rev-vdW-DF2 missed our pass mark (0.2 eV and 25%, with differences under 50% off and 85% right in sign). Trends between faces are barely tested. No measured case had a halogen, a precursor or a large ligand, or was on Mo or a compound.", "A random 75 early fragments were searched again, about three times as hard and from another seed. In rev-vdW-DF2 that found a state over 0.1 eV lower (3% of a mean formation energy) in 6 of them, by at most 0.8 eV. The larger ones among them had had about 50 to 65 starts on PET-MAD, where later ones have 112."], "first_starts_that_became_something_else_on_PET-MAD": {"C2H2* + H*": 20}, "formation_energy_eV": {"reaction": "2 CH4(g) → CH2CH* + 2.5 H2(g)", "rev-vdW-DF2": 0.79, "r²SCAN+rVV10": 0.87, "optB88-vdW": 0.88, "RPBE": 1.65, "range": "0.86 eV, 82% of their mean size (0.09 eV without RPBE)", "signs": "agree"}, "in_rev-vdW-DF2": {"bonded": "C to 3 Mo; C to 2 Mo; H to 1 Mo", "bonds_to_the_slab_Å": {"C1–Mo(s)": [2.21, 2.23, 2.27], "C3–Mo(s)": [2.21, 2.4], "H4–Mo(s)": [2.05]}, "own_bonds_Å": {"C1–H2": 1.11, "C1–C3": 1.48, "C3–H4": 1.15, "C3–H5": 1.1}, "bader_charge_e": -1.0, "bader_charges_e": {"C1": -0.7, "H2": 0.04, "C3": -0.36, "H4": -0.03, "H5": 0.05}, "work_function_eV": {"clean": 4.84, "with_it": 4.57}, "d_band_centre_of_the_bonded_atoms_when_clean_eV": -0.21, "largest_move_of_a_slab_atom_Å": 0.1, "wavenumbers_cm-1": "187 262 298 400 422 574 646 853 941 1021 1101 1383 2418 2825 2956", "poses_and_their_eV_above_it_on_the_structures_mesh": [["C to 3 Mo; C to 2 Mo; H to 1 Mo", 0.0], ["C to 3 Mo; C to 1 Mo", 0.29]], "structure_Å": "C1 0.00 0.00 1.51; H2 0.68 -0.39 2.30; C3 -0.74 1.24 1.85; H4 -1.87 1.13 2.00; H5 -0.40 1.82 2.72; Mo(s) 1.42 -0.91 0.04; Mo(s) 0.48 1.68 0.05; Mo(s) -1.34 -0.96 0.04; Mo(s) -2.29 1.73 0.08"}, "doubts": ["Some of these results are doubtful; see the notes after them."], "notes_on_the_results": {"doubts": ["In DFT 2 of its 4 starts didn't stay whole, and the lowest of those became C2H2* + H*, so this minimum may be a high and short-lived one, whose energy is no guide to how strongly the face binds it."]}, "run_times": ["a search for a fragment's poses with the learned potential PET-MAD (69 atoms): 136 s on 16 vCPUs (AMD EPYC).", "relaxations with a learned potential, and not DFT (69 atoms): 11 s on one shared H100.", "rev-vdW-DF2 relaxation of a slab, 5 runs (64 to 69 atoms): 29 to 151 s each on 16 vCPUs (AMD EPYC).", "rev-vdW-DF2 single point on a slab, with a search for lower electronic states, 3 runs (64 to 69 atoms): 19 to 242 s each on 16 vCPUs (AMD EPYC).", "r²SCAN+rVV10 single point on a slab, with a search for lower electronic states, 2 runs (64 to 69 atoms): 97 to 123 s each on 16 vCPUs (AMD EPYC).", "optB88-vdW single point on a slab, with a search for lower electronic states, 2 runs (64 to 69 atoms): 37 to 45 s each on 16 vCPUs (AMD EPYC).", "RPBE single point on a slab, with a search for lower electronic states, 2 runs (64 to 69 atoms): 32 to 37 s each on 16 vCPUs (AMD EPYC).", "rev-vdW-DF2 force constants of an adsorbate by finite differences in the DFT code (69 atoms): 371 s on 16 vCPUs (AMD EPYC)."]}